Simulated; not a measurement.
{"formula": "KSb2Se4", "space_group": "P-1", "property": "Bader charges", "method": {"name": "r²SCAN+rVV10, with Bader's analysis of the density", "program": "our DFT code", "known_error": "In our tests on over 100 crystals, our DFT code's and VASP's mean charges of an element differed by 0.01 e in the median, and by about 0.3 e at most, in perchlorates, where our DFT code's match a calculation with all the electrons."}, "notes": ["Sites are numbered by element in the order of the structure's list, and are given only where an element's atoms differ by 0.05 e or more.", "A Bader charge is not an oxidation state: in a salt it's usually smaller, and in an alloy it also counts how the atoms share the space.", "Our own script averages the atoms' charges, and gives any maximum of the density on a bond between two like atoms of a non-metal or metalloid to those atoms.", "The values leave out spin–orbit coupling.", "The remaining notes are on the crystal's structure and ground state.", "The gap in r²SCAN+rVV10 is typically 20 to 30% too narrow, by our tests."], "structure": {"cell": {"a": 6.476, "b": 7.001, "c": 9.464, "alpha": 81.12, "beta": 84.72, "gamma": 74.46}, "sites": [["K", "2i", 0.1849, 0.1874, 0.0637], ["Sb", "2i", 0.1579, 0.1855, 0.5484], ["Sb", "2i", 0.4398, 0.6002, 0.6686], ["Se", "2i", 0.0852, 0.4913, 0.7211], ["Se", "2i", 0.2207, 0.8558, 0.3777], ["Se", "2i", 0.3182, 0.9348, 0.7786], ["Se", "2i", 0.392, 0.5988, 0.086]], "relaxed_in": "r²SCAN+rVV10", "starting_structure": "a calculated one from the Materials Project"}, "values": {"mean_charges_e": {"K": 0.83, "Sb": 0.95, "Se": -0.68}, "charges_of_unlike_sites_e": {"Se1": -0.76, "Se2": -0.75, "Se3": -0.78, "Se4": -0.45}, "mean_basin_volumes_Å3": {"K": 22.5, "Sb": 24.6, "Se": 33.1}}, "ground_state": {"method": "r²SCAN+rVV10", "program": "our DFT code", "energy_above_hull_meV_per_atom": 0, "magnetic_order": "none"}, "run_times": {"this_property": ["Our DFT code, r²SCAN+rVV10 single point with Bader charges (14 atoms, 108 k-points): 22 s on 16 vCPUs (AMD EPYC)."]}}